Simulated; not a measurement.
{"material": "amorphous SiO₂/largely crystalline HfO₂ with an oxide layer of Mg", "family": "dipole layers between amorphous silica and largely crystalline hafnia", "design": {"dopant": "Mg", "codopant": null, "share": 50}, "added_cations_1e14_per_cm2": {"Mg": 7.26}, "method": "Learned potentials made this structure. NEP89 quenched the two films, and PET-MAD relaxed them, and then, with every mass set to 25 u, melted the middle of the stack at 5000 K, held it at 3200 K for 4.5 ps, cooled it to 1400 K in 9 ps and then to 100 K, and relaxed it. r²SCAN at 500 eV (PAW, Γ point, dipole correction) then relaxed it for up to 12 steps, towards 0.12 eV/Å. Atoms tagged 0 stayed where the potentials put them, and those tagged 2 moved as one body. A threshold shift is the vacuum step of a blank, which is the same stack with a layer of HfO₂, less this stack's.", "check_against_measurements": "This method missed its check: for six elements, differences between mean shifts were 0.32 V off, where 0.25 was allowed and predicting no change gives 0.44. That supports a large change's direction, and not its size. The other quantities are unchecked.", "limits": "There is no silicon channel, gate metal or fixed charge, and the layer was put at the interface by hand. The potentials have no explicit long-range electrostatics. PET-MAD's energies favour large dipoles more than r²SCAN's do, so it probably exaggerates differences between layers. The slab's free faces can set its gap.", "note": "This is one small glass. Its step scatters by about 0.8 V from glass to glass, so only the mean of many is a prediction. A state's shares are as the DFT code divides it among the atoms, and another division would give other shares.", "caution": "Some of these results are doubtful; see the notes after them.", "zero_of_the_shifts": "The blank only adds HfO₂ to HfO₂, which should shift nothing, yet its vacuum step lies 0.26 ± 0.05 V from that of the stack with no layer, for an unknown cause. So the zero of these shifts is unsure by about that much, and those from the blank were mostly more negative than the measured ones.", "threshold_shift_of_all_cells_V": {"mean": -0.404, "standard_error": 0.085, "cells": 128, "mean_from_the_stack_with_no_layer": -0.139}, "r2SCAN": {"vacuum_step_hafnia_less_silica_eV": -0.221, "slab_gap_eV": 3.8, "highest_filled_state_shares": {"O": 0.95, "Si": 0.0, "Hf": 0.05, "Mg": 0.0}, "lowest_empty_state_shares": {"O": 0.64, "Si": 0.17, "Hf": 0.04, "Mg": 0.14}, "threshold_shift_V": -1.423, "largest_force_left_eV_per_angstrom": 0.084, "dopants": {"Mg": {"effective_coordination_number": 4.07, "oxygen_bond_angstrom": 2.022, "share_of_its_oxygens_on_Si": 0.62, "share_of_its_oxygens_on_Hf": 0.58}}, "Si_O_Si_bridges": 39, "oxygens_on_one_Si": 18, "O_O_bonds": 0}, "structure_from_the_learned_potentials": {"cell_angstrom": [10.5, 10.5, 28.0], "elements": "O O O O O O Si Si Si O O O Si O Si Si Si Si O O O O O Si O O O Si O O Si O O O Si O O O Si O O Si O O O O O Si Si O Si O O O O O Si O O Si O Si O Si Si Si O O Si O O O O Hf Hf O Hf Hf O O Hf O O O Hf O O O O O O O Hf O Hf O O O O O Hf Hf O O O Hf Hf Hf O Hf O Hf O O O Hf O Hf O O O O O Hf O O O O O Hf O O Hf O Hf O O O Hf O O Hf Hf O Mg Mg O O O Mg Mg O O O Mg O Mg Mg O Mg", "tags": "1100110000001101000110000111010110110110110000010000101110000101010101111222211212222121212221212122212221121111211212122121111222121111111122121111111111111111", "positions_angstrom": [[10.099, 5.296, 12.356], [1.615, 6.438, 10.938], [2.245, 6.961, 5.924], [9.739, 0.756, 5.137], [9.975, 1.254, 10.053], [8.804, 9.98, 11.75], [4.377, 3.445, 6.705], [8.325, 4.834, 6.485], [2.793, 5.748, 6.852], [3.972, 4.904, 6.073], [1.731, 2.239, 8.775], [9.006, 8.667, 5.465], [5.573, 1.042, 13.159], [3.308, 8.536, 10.383], [6.05, 4.673, 8.713], [7.854, 9.191, 12.837], [5.438, 9.182, 6.541], [8.047, 7.608, 6.262], [8.058, 1.578, 6.908], [2.022, 1.189, 11.065], [4.281, 6.641, 11.784], [2.16, 9.079, 7.674], [0.265, 2.458, 6.714], [9.608, 6.411, 8.496], [4.755, 3.789, 8.265], [6.821, 3.714, 9.85], [0.717, 8.314, 14.871], [9.267, 10.303, 10.214], [3.973, 8.956, 5.866], [6.524, 4.874, 12.086], [6.451, 1.424, 6.785], [7.023, 7.965, 12.118], [4.113, 0.442, 12.721], [10.213, 9.863, 7.344], [0.068, 6.515, 11.416], [0.525, 3.44, 10.773], [1.187, 9.284, 5.267], [5.97, 6.147, 9.403], [7.056, 5.104, 16.068], [9.506, 5.06, 7.598], [9.417, 6.366, 10.162], [10.078, 3.685, 12.069], [5.422, 9.258, 8.184], [1.712, 4.614, 7.324], [3.032, 2.526, 6.591], [6.487, 8.022, 6.135], [5.645, 2.652, 6.073], [2.883, 7.367, 11.407], [9.346, 2.083, 6.048], [3.34, 6.514, 8.164], [2.411, 8.58, 6.138], [6.914, 4.845, 7.332], [5.984, 4.627, 14.919], [8.411, 7.38, 7.871], [0.048, 9.338, 9.768], [7.879, 10.169, 9.325], [0.946, 1.986, 10.165], [0.404, 7.352, 8.267], [8.251, 6.157, 5.548], [1.647, 2.975, 7.346], [6.047, 0.08, 5.982], [1.024, 8.641, 13.317], [5.942, 1.275, 8.318], [6.987, 3.428, 11.455], [10.173, 9.781, 5.723], [6.254, 10.411, 9.181], [8.738, 3.546, 5.564], [5.47, 10.291, 10.529], [0.667, 8.96, 8.288], [6.174, 2.182, 12.118], [2.484, 8.111, 12.816], [8.571, 8.734, 14.206], [5.626, 3.901, 19.151], [2.001, 4.471, 21.331], [8.998, 4.464, 21.337], [0.249, 0.329, 21.039], [0.254, 7.054, 22.432], [7.614, 3.076, 18.72], [0.243, 6.92, 17.441], [7.252, 5.58, 21.052], [0.825, 3.181, 15.195], [7.252, 0.331, 21.046], [5.503, 5.91, 22.863], [0.233, 3.051, 20.848], [3.75, 1.801, 22.432], [9.054, 4.259, 19.256], [1.999, 0.661, 22.849], [2.901, 10.063, 16.588], [5.497, 3.099, 22.816], [5.449, 1.594, 14.678], [2.009, 8.354, 22.795], [3.768, 8.303, 20.843], [0.245, 1.802, 22.431], [2.328, 1.876, 14.956], [3.759, 7.056, 22.431], [1.425, 5.103, 15.208], [9.004, 8.351, 22.809], [8.168, 8.21, 17.119], [2.005, 5.914, 22.855], [1.992, 3.101, 22.798], [5.504, 9.716, 21.327], [0.197, 8.53, 18.664], [9.0, 0.656, 22.857], [3.753, 0.331, 21.037], [5.509, 8.352, 22.807], [1.257, 10.433, 15.573], [7.082, 9.334, 18.37], [5.503, 4.465, 21.34], [3.416, 4.069, 16.835], [3.812, 3.24, 18.604], [2.028, 4.403, 19.116], [9.354, 7.578, 15.759], [5.495, 0.656, 22.855], [0.43, 3.791, 17.104], [1.895, 9.462, 19.17], [7.248, 1.802, 22.439], [5.278, 9.783, 19.209], [9.0, 9.715, 21.33], [0.236, 2.891, 13.293], [9.007, 5.909, 22.861], [3.758, 3.052, 20.85], [4.585, 1.61, 17.645], [3.756, 5.578, 21.047], [3.477, 0.034, 18.406], [3.738, 3.898, 13.486], [7.468, 3.774, 16.885], [9.28, 1.81, 18.635], [8.991, 3.099, 22.815], [7.246, 3.049, 20.854], [2.002, 9.72, 21.323], [9.006, 9.509, 19.21], [0.25, 5.577, 21.046], [4.859, 7.418, 16.301], [3.165, 6.963, 17.116], [0.45, 2.845, 18.826], [10.403, 1.421, 15.827], [7.311, 0.593, 17.501], [4.882, 7.217, 14.32], [4.957, 5.324, 13.342], [2.209, 1.715, 18.735], [0.248, 8.302, 20.846], [7.256, 7.056, 22.438], [1.82, 5.487, 17.089], [7.258, 8.3, 20.849], [4.12, 3.037, 15.24], [4.54, 7.551, 9.086], [1.2, 10.261, 13.462], [6.532, 10.164, 13.236], [6.195, 6.168, 16.968], [3.573, 10.466, 10.836], [7.133, 6.428, 10.957], [10.466, 7.882, 12.298], [0.013, 9.631, 16.985], [8.379, 5.877, 15.466], [9.22, 0.613, 17.154], [5.603, 9.181, 16.748], [5.161, 8.491, 12.808], [5.746, 0.635, 16.335], [8.554, 3.226, 11.796], [2.317, 1.426, 12.996]]}, "structure_after_r2SCAN": {"cell_angstrom": [10.5, 10.5, 28.0], "elements": "O O O O O O Si Si Si O O O Si O Si Si Si Si O O O O O Si O O O Si O O Si O O O Si O O O Si O O Si O O O O O Si Si O Si O O O O O Si O O Si O Si O Si Si Si O O Si O O O O Hf Hf O Hf Hf O O Hf O O O Hf O O O O O O O Hf O Hf O O O O O Hf Hf O O O Hf Hf Hf O Hf O Hf O O O Hf O Hf O O O O O Hf O O O O O Hf O O Hf O Hf O O O Hf O O Hf Hf O Mg Mg O O O Mg Mg O O O Mg O Mg Mg O Mg", "tags": "1100110000001101000110000111010110110110110000010000101110000101010101111222211212222121212221212122212221121111211212122121111222121111111122121111111111111111", "positions_angstrom": [[10.002, 5.332, 12.329], [1.49, 6.514, 10.885], [2.245, 6.961, 5.924], [9.739, 0.756, 5.137], [9.88, 1.299, 9.879], [8.781, 10.135, 11.702], [4.377, 3.445, 6.705], [8.325, 4.834, 6.485], [2.793, 5.748, 6.852], [3.972, 4.904, 6.073], [1.731, 2.239, 8.775], [9.006, 8.667, 5.465], [5.464, 1.152, 13.044], [3.022, 8.711, 10.255], [6.05, 4.673, 8.713], [7.788, 9.337, 12.739], [5.438, 9.182, 6.541], [8.047, 7.608, 6.262], [8.058, 1.578, 6.908], [1.859, 1.216, 11.024], [4.184, 6.873, 11.483], [2.16, 9.079, 7.674], [0.265, 2.458, 6.714], [9.608, 6.411, 8.496], [4.755, 3.789, 8.265], [6.868, 3.729, 9.815], [0.584, 8.413, 14.84], [9.226, 10.342, 10.148], [3.973, 8.956, 5.866], [6.471, 4.975, 11.993], [6.451, 1.424, 6.785], [7.028, 8.098, 11.969], [4.017, 0.54, 12.585], [10.213, 9.863, 7.344], [-0.032, 6.563, 11.423], [0.382, 3.476, 10.704], [1.187, 9.284, 5.267], [5.972, 6.149, 9.385], [6.801, 5.319, 15.874], [9.506, 5.06, 7.598], [9.34, 6.402, 10.146], [10.035, 3.721, 12.078], [5.422, 9.258, 8.184], [1.712, 4.614, 7.324], [3.032, 2.526, 6.591], [6.487, 8.022, 6.135], [5.645, 2.652, 6.073], [2.7, 7.536, 11.301], [9.346, 2.083, 6.048], [3.34, 6.514, 8.164], [2.411, 8.58, 6.138], [6.914, 4.845, 7.332], [5.706, 4.804, 14.753], [8.411, 7.38, 7.871], [0.002, 9.358, 9.75], [7.823, 10.135, 9.301], [0.831, 2.032, 10.105], [0.404, 7.352, 8.267], [8.251, 6.157, 5.548], [1.647, 2.975, 7.346], [6.047, 0.08, 5.982], [0.879, 8.708, 13.291], [5.942, 1.275, 8.318], [6.961, 3.506, 11.433], [10.173, 9.781, 5.723], [6.207, 10.393, 9.177], [8.738, 3.546, 5.564], [5.373, 10.199, 10.503], [0.667, 8.96, 8.288], [6.056, 2.281, 11.997], [2.326, 8.174, 12.753], [8.451, 8.942, 14.14], [5.256, 4.216, 18.915], [1.65, 4.807, 21.122], [8.648, 4.8, 21.128], [-0.101, 0.665, 20.831], [-0.096, 7.39, 22.224], [7.282, 3.364, 18.542], [-0.003, 7.187, 17.33], [6.902, 5.916, 20.844], [0.971, 3.412, 15.177], [6.902, 0.666, 20.838], [5.153, 6.246, 22.655], [-0.117, 3.387, 20.64], [3.4, 2.137, 22.223], [8.691, 4.581, 19.044], [1.649, 0.997, 22.641], [2.718, 10.219, 16.516], [5.147, 3.435, 22.608], [5.326, 1.751, 14.531], [1.659, 8.69, 22.587], [3.418, 8.639, 20.635], [-0.105, 2.138, 22.223], [2.326, 1.92, 14.814], [3.409, 7.392, 22.223], [1.071, 5.439, 15.021], [8.654, 8.687, 22.601], [8.011, 8.317, 17.109], [1.655, 6.25, 22.647], [1.642, 3.437, 22.59], [5.154, 10.052, 21.119], [-0.177, 8.84, 18.494], [8.65, 0.992, 22.648], [3.403, 0.666, 20.829], [5.159, 8.688, 22.598], [1.103, 10.62, 15.468], [6.817, 9.54, 18.188], [5.153, 4.801, 21.131], [2.882, 4.093, 16.486], [3.457, 3.522, 18.378], [1.721, 4.722, 18.894], [9.148, 7.741, 15.674], [5.145, 0.992, 22.646], [0.132, 4.099, 16.911], [1.516, 9.791, 18.981], [6.898, 2.138, 22.23], [4.99, 10.08, 18.995], [8.65, 10.051, 21.121], [0.324, 2.986, 13.258], [8.657, 6.245, 22.652], [3.408, 3.388, 20.642], [4.299, 1.866, 17.518], [3.406, 5.914, 20.838], [3.17, 0.324, 18.329], [3.536, 4.186, 13.312], [7.178, 3.981, 16.683], [8.952, 2.127, 18.415], [8.641, 3.435, 22.606], [6.896, 3.385, 20.645], [1.652, 10.056, 21.115], [8.69, 9.881, 19.032], [-0.1, 5.913, 20.838], [4.647, 7.632, 16.02], [2.986, 7.093, 16.845], [0.117, 3.15, 18.619], [10.4, 1.714, 15.784], [7.058, 0.767, 17.267], [4.78, 7.428, 14.031], [4.819, 5.539, 13.11], [1.881, 2.021, 18.57], [-0.102, 8.638, 20.638], [6.906, 7.392, 22.23], [1.476, 5.816, 16.893], [6.908, 8.636, 20.64], [4.053, 3.257, 15.008], [4.48, 7.516, 9.213], [1.036, 10.334, 13.38], [6.448, 10.3, 13.09], [5.932, 6.384, 16.754], [3.443, 10.59, 10.71], [7.206, 6.503, 10.88], [10.31, 7.929, 12.286], [-0.305, 9.873, 16.762], [8.107, 6.098, 15.268], [8.964, 0.934, 16.911], [5.447, 9.328, 16.527], [5.137, 8.726, 12.479], [5.421, 0.801, 16.226], [8.493, 3.242, 11.885], [2.148, 1.482, 12.919]]}, "notes_on_the_results": {"known_limit": "The melt's height was fixed by an assumed volume for each oxide, mostly near its crystal's, so the added thickness largely repeats that input, and says little about which volumes suit a glass. Also, the blank's own HfO₂ opens about two Si–O–Si bridges a cell, and leaves about four more oxygens on one Si, so a gain in bridges against the blank needn't mean that a layer makes any. "}, "run_times": ["melt and quench of 2 cells with the learned potential PET-MAD, 64 runs (160 atoms): 1,959 to 4,689 s each on 4 vCPUs (AMD EPYC, Intel Xeon).", "r²SCAN relaxation, 128 runs (160 atoms): 95 to 532 s each on 16 vCPUs (AMD EPYC, Intel Xeon).", "HSE06 single point, 4 runs (160 atoms): 400 to 609 s each on 16 vCPUs (AMD EPYC, Intel Xeon)."]}